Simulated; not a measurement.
{"fragment": "CH2C(O)CHCHCHCH", "formula": "C6H6O", "face": "Rh(111)", "about": "Part of a network of reactions for the thermal atomic layer deposition of Rh on itself. The slab was cut from the crystal at rev-vdW-DF2's lattice (a = 3.811 Å), and is 6.6 Å thick, with its lowest 50% of atoms held. In rev-vdW-DF2's tests of this slab with Cl, CO and an adatom, a finer k-mesh than the energies' moved an energy of adsorption by up to 0.01 eV (0.6%), a wider cell (where the site was the same) by 0.04 eV (2.1%), and more held layers by 0.06 eV (3.0%), where the percentages are of those energies' mean size. The clean slab has no moment in rev-vdW-DF2, but r²SCAN+rVV10 has a magnetic state that is 3 meV an atom lower, which isn't used.", "method": "Plane-wave PAW DFT. rev-vdW-DF2 made the structures and vibrations, from starts that learned potentials proposed, and r²SCAN+rVV10, optB88-vdW and RPBE are single points on those structures. optB88-vdW is close kin to rev-vdW-DF2, so their agreement shows little, and RPBE has no dispersion, so it binds large fragments too weakly. A star marks what is adsorbed. Each fragment is alone in its cell on a clean face, where a film that grows is crowded and rough. Energies are electronic, with no zero-point energy unless they say so. The slab is Rh64, with its lowest 32 atoms held, in a cell of 1.01 nm² by 22.5 Å, with a dipole correction. Its k-mesh is 2×2 shifted for structures and 3×3 shifted for energies, which are extrapolated from a Gaussian smearing of 0.2 eV. Each energy had a search for lower electronic states. rev-vdW-DF2's also tested for a magnet, and the other methods have spin only where it found one. Free molecules and solids were relaxed in rev-vdW-DF2 too, in cells and meshes of their own, and each method has one cutoff for them and the slab. Atoms count as bonded within 1.22 times the sum of their covalent radii plus 0.1 Å, and hollows of different stacking aren't told apart. Wavenumbers are with the slab held still, so by the reduced mass the stretch of a bond to one of its atoms is too low, by up to about half where that atom is much the lighter.", "search": "The learned potential PET-MAD relaxed 112 starts, which were made by docking it at random sites. It then tried 96 changes to the lowest. Another learned potential relaxed 144 more starts. DFT relaxed 5 of the proposed structures.", "known_errors": ["Against 9 binding energies of H, O and small molecules on Ru, Rh and Ir, derived from measurements, the mean absolute error was 0.33 eV (29% of the mean size) in rev-vdW-DF2, 0.49 (43%) in r²SCAN+rVV10, 0.33 (29%) in optB88-vdW and 0.29 (25%) in RPBE. In rev-vdW-DF2, all of them were too strong. RPBE's error is mostly that of NH₃ and two alkanes, which it binds too weakly or not at all. In rev-vdW-DF2, 7 differences between them of over 0.2 eV (0.61 on average) were 25% off, and 100% had the right sign. So rev-vdW-DF2 missed our pass mark (0.2 eV and 25%, with differences under 50% off and 85% right in sign). Trends between faces are barely tested. No measured case had a halogen, a precursor or a large ligand, or was on Mo or a compound.", "A random 75 early fragments were searched again, about three times as hard and from another seed. In rev-vdW-DF2 that found a state over 0.1 eV lower (3% of a mean formation energy) in 6 of them, by at most 0.8 eV. The larger ones among them had had about 50 to 65 starts on PET-MAD, where later ones have 112."], "first_starts_that_became_something_else_on_PET-MAD": {"CH2C(O)CHCHCCH* + H*": 3, "cyclo[C(CH2)CHCHCHCHO]*": 2, "cyclo[C(O)CH2CHCHCHCH]*": 2, "cyclo[C(CH)CH2C(O)CHCH]* + H*": 1, "others": 2}, "formation_energy_eV": {"reaction": "6 CH4(g) + H2O(g) → CH2C(O)CHCHCHCH* + 10 H2(g)", "rev-vdW-DF2": 5.05, "r²SCAN+rVV10": 5.48, "optB88-vdW": 5.09, "RPBE": 7.81, "range": "2.76 eV, 47% of their mean size (0.43 eV without RPBE)", "signs": "agree"}, "in_rev-vdW-DF2": {"bonded": "C to 2 Rh; C to 1 Rh (×5); O to 1 Rh", "bonds_to_the_slab_Å": {"C1–Rh(s)": [2.04, 2.07], "C3–Rh(s)": [2.15], "C5–Rh(s)": [2.23], "C7–Rh(s)": [2.13], "C9–Rh(s)": [2.32], "C10–Rh(s)": [2.13], "O13–Rh(s)": [2.09]}, "own_bonds_Å": {"C1–C3": 1.47, "C3–C5": 1.44, "C5–C7": 1.46, "C7–C9": 1.45, "C9–C10": 1.47, "C9–O13": 1.33}, "bader_charge_e": -0.67, "bader_charges_e": {"C1": -0.23, "C3": -0.07, "C5": -0.06, "C7": -0.09, "C9": 0.62, "C10": -0.11, "O13": -1.02}, "work_function_eV": {"clean": 5.43, "with_it": 4.7}, "d_band_centre_of_the_bonded_atoms_when_clean_eV": -1.77, "largest_move_of_a_slab_atom_Å": 0.18, "wavenumbers_cm-1": "86 130 165 233 308 343 357 381 421 424 468 532 558 604 631 648 690 797 818 887 889 932 946 987 1049 1095 1150 1175 1289 1293 1327 1394 1415 2931 2976 2999 3015 3041 3054", "poses_and_their_eV_above_it_on_the_structures_mesh": [["C to 2 Rh; C to 1 Rh (×5); O to 1 Rh", 0.0], ["C to 3 Rh; C to 1 Rh (×3); C to 2 Rh; O to 1 Rh", 0.07], ["C to 2 Rh; C to 1 Rh (×5); O to 1 Rh", 0.09], ["C to 2 Rh; C to 1 Rh (×5); O to 1 Rh", 0.19], ["C to 2 Rh (×2); C to 1 Rh (×4); O to 1 Rh", 0.19]], "structure_Å": "C1 0.00 0.00 1.65; H2 0.13 -0.83 2.37; C3 0.14 1.38 2.13; H4 1.06 1.62 2.69; C5 -0.92 2.35 2.18; H6 -0.69 3.33 2.61; C7 -2.32 1.95 2.11; H8 -2.55 0.93 2.44; C9 -3.45 2.86 2.07; C10 -4.82 2.34 2.17; H11 -4.90 1.35 2.62; H12 -5.52 3.07 2.60; O13 -3.27 4.17 1.97; Rh(s) 1.37 -0.18 0.10; Rh(s) -1.30 -0.22 0.10; Rh(s) 0.03 2.24 0.16; Rh(s) -2.67 2.11 0.02; Rh(s) -5.37 2.15 0.13; Rh(s) -4.01 4.54 0.05"}, "run_times": ["a search for a fragment's poses with the learned potential PET-MAD (77 atoms): 1,042 s on 16 vCPUs (Intel Xeon).", "relaxations with a learned potential, and not DFT (77 atoms): 29 s on one shared H100.", "rev-vdW-DF2 relaxation of a slab, 6 runs (64 to 77 atoms): 27 to 197 s each on 16 vCPUs (AMD EPYC, Intel Xeon).", "rev-vdW-DF2 single point on a slab, with a search for lower electronic states, 4 runs (64 to 77 atoms): 21 to 336 s each on 16 vCPUs (AMD EPYC).", "r²SCAN+rVV10 single point on a slab, with a search for lower electronic states, 2 runs (64 to 77 atoms): 103 to 183 s each on 16 vCPUs (AMD EPYC).", "optB88-vdW single point on a slab, with a search for lower electronic states, 2 runs (64 to 77 atoms): 43 to 86 s each on 16 vCPUs (AMD EPYC).", "RPBE single point on a slab, with a search for lower electronic states, 2 runs (64 to 77 atoms): 26 to 34 s each on 16 vCPUs (AMD EPYC).", "rev-vdW-DF2 force constants of an adsorbate by finite differences in the DFT code, 3 runs (77 atoms): 314 to 817 s each on 16 vCPUs (AMD EPYC, Intel Xeon)."]}